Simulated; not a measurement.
{"formula": "C13H16O4S2", "space_group": "P2_1", "property": "electric field gradients and quadrupole couplings", "method": {"name": "r²SCAN+rVV10", "program": "dft", "known_error": "In our tests on 74 crystals, 83 quadrupole couplings of various elements lay typically 10% from the measured ones, and within 25% four times in five, though small ones can be far off."}, "notes": ["The gradients are for atoms at rest. Vzz is the tensor's principal value of largest size. A coupling is the size of eQVzz/h, for the isotope's tabulated quadrupole moment Q (Stone, IAEA, INDC(NDS)-0833, 2021). A site's number counts its element's sites in the structure's order.", "Our tests had no ²H. Where water or a CH₃, NH₃ or NH₄ group turns, a measured coupling is an average, and can be far smaller.", "The remaining notes are on the crystal's structure and ground state.", "In a crystal of molecules, the gap in r²SCAN+rVV10 was typically 35 to 45% narrower than by G₀W₀ in our tests."], "values": {"sites": {"C1": {"Vzz_1e21_V_per_m2": 3.22, "asymmetry": 0.08}, "C2": {"Vzz_1e21_V_per_m2": 3.2, "asymmetry": 0.08}, "C3": {"Vzz_1e21_V_per_m2": 3.51, "asymmetry": 0.02}, "C4": {"Vzz_1e21_V_per_m2": 3.42, "asymmetry": 0.25}, "C5": {"Vzz_1e21_V_per_m2": 3.03, "asymmetry": 0.21}, "C6": {"Vzz_1e21_V_per_m2": -2.18, "asymmetry": 0.2}, "C7": {"Vzz_1e21_V_per_m2": 2.02, "asymmetry": 0.14}, "C8": {"Vzz_1e21_V_per_m2": 3.82, "asymmetry": 0.34}, "C9": {"Vzz_1e21_V_per_m2": -1.88, "asymmetry": 0.11}, "C10": {"Vzz_1e21_V_per_m2": 1.37, "asymmetry": 0.47}, "C11": {"Vzz_1e21_V_per_m2": 1.56, "asymmetry": 0.61}, "C12": {"Vzz_1e21_V_per_m2": 1.14, "asymmetry": 0.35}, "C13": {"Vzz_1e21_V_per_m2": 1.45, "asymmetry": 0.66}, "H1": {"Vzz_1e21_V_per_m2": 2.78, "asymmetry": 0.07, "isotope": "2H", "quadrupole_coupling_size_MHz": 0.192, "highest_NQR_line_MHz": 0.147}, "H2": {"Vzz_1e21_V_per_m2": 2.86, "asymmetry": 0.07, "isotope": "2H", "quadrupole_coupling_size_MHz": 0.198, "highest_NQR_line_MHz": 0.152}, "H3": {"Vzz_1e21_V_per_m2": 2.83, "asymmetry": 0.06, "isotope": "2H", "quadrupole_coupling_size_MHz": 0.196, "highest_NQR_line_MHz": 0.15}, "H4": {"Vzz_1e21_V_per_m2": 2.79, "asymmetry": 0.06, "isotope": "2H", "quadrupole_coupling_size_MHz": 0.193, "highest_NQR_line_MHz": 0.147}, "H5": {"Vzz_1e21_V_per_m2": 2.9, "asymmetry": 0.06, "isotope": "2H", "quadrupole_coupling_size_MHz": 0.2, "highest_NQR_line_MHz": 0.153}, "H6": {"Vzz_1e21_V_per_m2": 2.77, "asymmetry": 0.04, "isotope": "2H", "quadrupole_coupling_size_MHz": 0.192, "highest_NQR_line_MHz": 0.146}, "H7": {"Vzz_1e21_V_per_m2": 2.76, "asymmetry": 0.04, "isotope": "2H", "quadrupole_coupling_size_MHz": 0.191, "highest_NQR_line_MHz": 0.145}, "H8": {"Vzz_1e21_V_per_m2": 2.92, "asymmetry": 0.02, "isotope": "2H", "quadrupole_coupling_size_MHz": 0.202, "highest_NQR_line_MHz": 0.152}, "H9": {"Vzz_1e21_V_per_m2": 2.68, "asymmetry": 0.04, "isotope": "2H", "quadrupole_coupling_size_MHz": 0.185, "highest_NQR_line_MHz": 0.141}, "H10": {"Vzz_1e21_V_per_m2": 2.82, "asymmetry": 0.05, "isotope": "2H", "quadrupole_coupling_size_MHz": 0.195, "highest_NQR_line_MHz": 0.148}, "H11": {"Vzz_1e21_V_per_m2": 2.68, "asymmetry": 0.03, "isotope": "2H", "quadrupole_coupling_size_MHz": 0.185, "highest_NQR_line_MHz": 0.14}, "H12": {"Vzz_1e21_V_per_m2": 2.74, "asymmetry": 0.04, "isotope": "2H", "quadrupole_coupling_size_MHz": 0.189, "highest_NQR_line_MHz": 0.144}, "H13": {"Vzz_1e21_V_per_m2": 2.78, "asymmetry": 0.04, "isotope": "2H", "quadrupole_coupling_size_MHz": 0.192, "highest_NQR_line_MHz": 0.146}, "H14": {"Vzz_1e21_V_per_m2": 2.67, "asymmetry": 0.05, "isotope": "2H", "quadrupole_coupling_size_MHz": 0.184, "highest_NQR_line_MHz": 0.14}, "H15": {"Vzz_1e21_V_per_m2": 2.8, "asymmetry": 0.04, "isotope": "2H", "quadrupole_coupling_size_MHz": 0.194, "highest_NQR_line_MHz": 0.147}, "H16": {"Vzz_1e21_V_per_m2": 2.71, "asymmetry": 0.02, "isotope": "2H", "quadrupole_coupling_size_MHz": 0.188, "highest_NQR_line_MHz": 0.142}, "O1": {"Vzz_1e21_V_per_m2": 12.2, "asymmetry": 0.11, "Vzz_axis": "towards a neighbouring S", "isotope": "17O", "quadrupole_coupling_size_MHz": 7.56, "highest_NQR_line_MHz": 2.26}, "O2": {"Vzz_1e21_V_per_m2": 12.0, "asymmetry": 0.15, "Vzz_axis": "towards a neighbouring S", "isotope": "17O", "quadrupole_coupling_size_MHz": 7.41, "highest_NQR_line_MHz": 2.21}, "O3": {"Vzz_1e21_V_per_m2": 12.0, "asymmetry": 0.11, "Vzz_axis": "towards a neighbouring S", "isotope": "17O", "quadrupole_coupling_size_MHz": 7.44, "highest_NQR_line_MHz": 2.23}, "O4": {"Vzz_1e21_V_per_m2": 12.2, "asymmetry": 0.15, "Vzz_axis": "towards a neighbouring S", "isotope": "17O", "quadrupole_coupling_size_MHz": 7.56, "highest_NQR_line_MHz": 2.26}, "S1": {"Vzz_1e21_V_per_m2": -1.49, "asymmetry": 0.2, "isotope": "33S", "quadrupole_coupling_size_MHz": 2.49, "highest_NQR_line_MHz": 1.26}, "S2": {"Vzz_1e21_V_per_m2": -1.92, "asymmetry": 0.09, "isotope": "33S", "quadrupole_coupling_size_MHz": 3.22, "highest_NQR_line_MHz": 1.61}}}, "structure": {"cell": {"a": 9.822, "b": 5.76, "c": 12.212, "beta": 104.16}, "sites": [["C", "2a", 0.0095, 0, 0.3153], ["C", "2a", 0.0232, 0.8528, 0.7951], ["C", "2a", 0.0427, 0.139, 0.2324], ["C", "2a", 0.0914, 0.5713, 0.6293], ["C", "2a", 0.1223, 0.9279, 0.7393], ["C", "2a", 0.1564, 0.7854, 0.6575], ["C", "2a", 0.2673, 0.4228, 0.9605], ["C", "2a", 0.3263, 0.5098, 0.2768], ["C", "2a", 0.377, 0.5261, 0.1854], ["C", "2a", 0.4321, 0.4081, 0.3739], ["C", "2a", 0.4528, 0.8136, 0.6819], ["C", "2a", 0.4685, 0.5538, 0.7017], ["C", "2a", 0.4734, 0.9462, 0.7951], ["H", "2a", 0.0031, 0.4611, 0.1405], ["H", "2a", 0.0629, 0.8363, 0.3382], ["H", "2a", 0.119, 0.0785, 0.188], ["H", "2a", 0.1198, 0.4635, 0.5657], ["H", "2a", 0.1714, 0.0964, 0.7575], ["H", "2a", 0.1999, 0.2902, 0.9833], ["H", "2a", 0.2179, 0.4976, 0.8783], ["H", "2a", 0.2238, 0.5675, 0.2831], ["H", "2a", 0.3711, 0.3539, 0.9617], ["H", "2a", 0.3903, 0.4877, 0.7437], ["H", "2a", 0.3879, 0.273, 0.4178], ["H", "2a", 0.4048, 0.0978, 0.7884], ["H", "2a", 0.4277, 0.0207, 0.2431], ["H", "2a", 0.4528, 0.8361, 0.862], ["H", "2a", 0.4583, 0.4587, 0.6231], ["H", "2a", 0.4707, 0.5451, 0.4358], ["O", "2a", 0.1498, 0.7277, 0.0693], ["O", "2a", 0.2737, 0.1301, 0.5764], ["O", "2a", 0.2719, 0.7407, 0.487], ["O", "2a", 0.3786, 0.8264, 0.0281], ["S", "2a", 0.2867, 0.6537, 0.0588], ["S", "2a", 0.2842, 0.88, 0.5876]], "relaxed_in": "r²SCAN+rVV10", "starting_structure": "a measured one from the Crystallography Open Database"}, "ground_state": {"method": "r²SCAN+rVV10", "program": "dft", "energy_above_hull_meV_per_atom": 204, "magnetic_order": "none"}, "notes_on_the_results": {"notes": ["By Löwdin's projections, O1's p orbital along the axis of Vzz holds 1.45 electrons, and the two across it 1.76 each on average; O3's p orbital along the axis of Vzz holds 1.45 electrons, and the two across it 1.76 each on average; O4's p orbital along the axis of Vzz holds 1.45 electrons, and the two across it 1.77 each on average. These counts move charge from anions to cations, so they compare only between sites with like neighbours, and to about 0.03 electron. In our tests such counts followed large changes of a gradient, but not always those of about 10%."]}, "run_times": {"this_property": ["r²SCAN+rVV10 single point with electric field gradients (70 atoms, 60 k-points): 33 s on 16 vCPUs (AMD EPYC).", "r²SCAN+rVV10 single point (70 atoms, 60 k-points): 64 s on 16 vCPUs (AMD EPYC).", "Together these used 26 vCPU-minutes."]}}